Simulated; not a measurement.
{"layers_of": "Cl", "formula": "Cl", "series": "Only the coverage changes.", "face": "IrSi(011)", "about": "Part of a network of reactions for the thermal atomic layer deposition of IrSi on itself. The slab was cut from the crystal at rev-vdW-DF2's lattice (a = 5.556, b = 3.295, c = 6.265 Å), and is 7.4 Å thick, with its lowest 50% of atoms held and Si outermost. In rev-vdW-DF2 it had the lowest surface energy, by only 1 to 3%, of 38 endings of 9 low-index faces that aren't polar, each in its smallest cell, at chemical potentials midway between those of the film's equilibria with its two neighbouring solids. In rev-vdW-DF2's tests of this slab with Cl, CO and an adatom, a finer k-mesh than the energies' moved an energy of adsorption by up to 0.03 eV (1.6%), and more held layers by 0.07 eV (4.1%), where the percentages are of those energies' mean size.", "method": "Plane-wave PAW DFT in our DFT code. rev-vdW-DF2 made the structures and vibrations, from starts that learned potentials proposed, and r²SCAN+rVV10, optB88-vdW and RPBE are single points on those structures. optB88-vdW is close kin to rev-vdW-DF2, so their agreement shows little. RPBE has no dispersion, so it binds large fragments too weakly, to the slab and to each other. A star marks what is adsorbed. Energies are electronic, with no zero-point energy unless they say so. PET-MAD ran with D3 dispersion. The slab is Ir48Si48, with its lowest 48 atoms held, in a cell of 1.57 nm² by 22.5 Å, with a dipole correction. Its k-mesh is 2×2 shifted for structures and 2×2 shifted for energies, which are extrapolated from a Gaussian smearing of 0.2 eV. Each energy had a search for lower electronic states. rev-vdW-DF2's also tested for a magnet, and the other methods have spin only where it found one. Each layer is the lowest that was found with every copy whole and touching the slab, and with no atom of the slab over about 1.8 Å from its site. It has to repeat with the cell, so an order that doesn't fit is missed. Copies may not come within bonding distance, of about 1.25 single bonds, except by metal, Si or B atoms, or as bare P. Nothing here tests a layer against breaking up, or against a compound of the film.", "known_errors": ["Against 9 binding energies of H, O and small molecules on Ru, Rh and Ir, derived from measurements, the mean absolute error was 0.33 eV (29% of the mean size) in rev-vdW-DF2, 0.49 (43%) in r²SCAN+rVV10, 0.33 (29%) in optB88-vdW and 0.29 (25%) in RPBE. In rev-vdW-DF2, all of them were too strong. RPBE's error is mostly that of NH₃ and two alkanes, which it binds too weakly or not at all. In rev-vdW-DF2, 7 differences between them of over 0.2 eV (0.61 on average) were 25% off, and 100% had the right sign. So rev-vdW-DF2 missed our pass mark (0.2 eV and 25%, with differences under 50% off and 85% right in sign). Trends between faces are barely tested. No measured case had a halogen, a precursor or a large ligand, or was on Mo or a compound.", "Against the 7 densest layers seen in vacuum on Ru and Rh, the mean absolute error was 0.10 of a layer (17% of the mean size) in rev-vdW-DF2, 0.14 (23%) in r²SCAN+rVV10, 0.10 (17%) in optB88-vdW and 0.08 (14%) in RPBE. Ours end where one more molecule binds by under 30 kT, partly at assumed temperatures, and Cl's and Br's were 56% and 31% too dense in rev-vdW-DF2, though slow sticking may limit the measured ones. Against 2 measured falls of binding with coverage on Ru, the mean absolute error was 0.18 eV (41% of the mean size) in rev-vdW-DF2, 0.15 (34%) in r²SCAN+rVV10, 0.18 (40%) in optB88-vdW and 0.07 (16%) in RPBE. So rev-vdW-DF2 met our pass mark (20% in the layers, and 0.2 eV and 50% in the falls). No measured case was of a large ligand, or on Mo or a compound.", "For 42 random fragments and faces, a search twice as long from another seed differed by 0.010 eV a copy on average over 216 counts (4% of their mean change with coverage), and 0.24 at worst, where no atom of the slab had moved by over 0.8 Å. Where one had, it was 0.037 eV a copy on average over 69 counts (11% of their mean change with coverage), and 0.23 at worst.", "In 54 random cases with no spin in the narrower cells, VASP's r²SCAN+rVV10 gave the changes in a copy's mean energy with coverage within 0.011 eV of this program's on average (2.4% of their mean size), and 0.05 eV at worst."], "search": "At each count the learned potential PET-MAD began 64 to 80 relaxations, of ordered and random arrangements and of changes to the lowest. Another learned potential also ranked the lowest, with short anneals. DFT relaxed up to 4 of each count, and a lower one may exist.", "reaction": "½ Cl2(g) → Cl*", "how_to_read": "A further copy's energy is the mean for those added since the row before. Structures have z from the clean slab's highest atom. Only the last listed copy vibrates, with everything else still, and it needn't be a typical one.", "clean_face_in_rev-vdW-DF2": {"sides_Å": [[13.18, 0.0], [-5.57, 11.94]], "repeats_of_its_smallest_cell": 4, "work_function_eV": 4.95, "highest_atoms_Å": "Si 3.93 8.14 -1.54; Si -0.75 11.13 -1.54; Si 8.62 5.16 -1.54; Si 0.13 2.17 -1.54; Si 5.28 11.49 -1.54; Si 6.16 2.53 -1.54; Si -3.21 8.50 -1.54; Si 1.47 5.52 -1.54; Ir 6.87 0.32 -0.82; Ir 2.18 3.30 -0.82; Ir 5.99 9.27 -0.82; Ir -2.50 6.29 -0.82; Ir 1.63 7.85 -0.82; Ir -3.06 10.84 -0.82; Ir 6.31 4.87 -0.82; Ir 11.00 1.88 -0.82; Ir 7.51 11.87 -0.60; Ir 8.39 2.92 -0.60; Ir -0.98 8.88 -0.60; Ir 3.71 5.90 -0.60; Ir 3.34 10.33 -0.60; Ir 4.22 1.38 -0.60; Ir 8.02 7.35 -0.60; Ir -0.47 4.36 -0.60; Si 1.00 10.04 0.00; Si 1.89 1.09 0.00; Si 5.69 7.06 0.00; Si 10.38 4.07 0.00; Si 9.12 0.68 0.00; Si 4.43 3.66 0.00; Si 8.24 9.63 0.00; Si -0.25 6.65 0.00"}, "layers": [{"copies": 1, "per_nm²": 0.6, "each_further_copy_eV": {"rev-vdW-DF2": -2.23, "r²SCAN+rVV10": -2.49, "optB88-vdW": -2.24, "RPBE": -2.0, "range": "0.49 eV, 22% of their mean size (0.26 eV without RPBE)", "signs": "agree"}, "in_rev-vdW-DF2": {"copies_by_their_bonds": {"Cl to 1 Si": 1}, "bonds_to_the_slab_Å": {"Cl–Si": "2.09"}, "mean_bader_charge_e": -0.73, "work_function_eV": 5.17, "largest_move_of_a_slab_atom_Å": 0.19, "the_last_copy's_wavenumbers_cm-1": "69 84 325", "structure_Å": "Cl 6.40 -1.77 2.26"}}, {"copies": 4, "per_nm²": 2.5, "each_further_copy_eV": {"rev-vdW-DF2": -2.22, "r²SCAN+rVV10": -2.45, "optB88-vdW": -2.26, "RPBE": -2.0, "range": "0.45 eV, 20% of their mean size (0.23 eV without RPBE)", "signs": "agree"}, "mean_of_all_copies_eV": {"rev-vdW-DF2": -2.23, "r²SCAN+rVV10": -2.46, "optB88-vdW": -2.26, "RPBE": -2.0}, "in_rev-vdW-DF2": {"copies_by_their_bonds": {"Cl to 1 Si": 4}, "bonds_to_the_slab_Å": {"Cl–Si": "2.08"}, "to_the_nearest_other_copy_Å": "5.56", "mean_bader_charge_e": -0.72, "work_function_eV": 5.69, "largest_move_of_a_slab_atom_Å": 0.19, "the_last_copy's_wavenumbers_cm-1": "67 84 333", "structure_Å": "Cl 8.41 9.54 2.24; Cl 4.61 3.57 2.24; Cl -0.08 6.56 2.24; Cl 9.29 0.59 2.24"}}, {"copies": 8, "per_nm²": 5.1, "each_further_copy_eV": {"rev-vdW-DF2": -2.13, "r²SCAN+rVV10": -2.33, "optB88-vdW": -2.19, "RPBE": -1.85, "range": "0.48 eV, 23% of their mean size (0.20 eV without RPBE)", "signs": "agree"}, "mean_of_all_copies_eV": {"rev-vdW-DF2": -2.18, "r²SCAN+rVV10": -2.39, "optB88-vdW": -2.22, "RPBE": -1.92}, "in_rev-vdW-DF2": {"copies_by_their_bonds": {"Cl to 1 Si": 8}, "bonds_to_the_slab_Å": {"Cl–Si": "2.07"}, "to_the_nearest_other_copy_Å": "3.75", "mean_bader_charge_e": -0.7, "work_function_eV": 6.01, "largest_move_of_a_slab_atom_Å": 0.18, "the_last_copy's_wavenumbers_cm-1": "67 97 341", "structure_Å": "Cl 1.69 1.23 2.22; Cl 5.49 7.20 2.22; Cl -0.04 6.53 2.22; Cl 9.33 0.56 2.22; Cl 0.81 10.19 2.22; Cl 10.18 4.22 2.22; Cl 8.45 9.52 2.22; Cl 4.64 3.55 2.22"}}, {"copies": 10, "per_nm²": 6.4, "each_further_copy_eV": {"rev-vdW-DF2": -1.39, "r²SCAN+rVV10": -1.54, "optB88-vdW": -1.4, "RPBE": -0.75, "range": "0.79 eV, 62% of their mean size (0.15 eV without RPBE)", "signs": "agree"}, "mean_of_all_copies_eV": {"rev-vdW-DF2": -2.02, "r²SCAN+rVV10": -2.22, "optB88-vdW": -2.06, "RPBE": -1.69}, "in_rev-vdW-DF2": {"copies_by_their_bonds": {"Cl to 1 Si": 8, "Cl to 2 Ir": 2}, "bonds_to_the_slab_Å": {"Cl–Ir": "2.44 to 2.48", "Cl–Si": "2.06 to 2.07"}, "to_the_nearest_other_copy_Å": "3.24 to 3.74", "mean_bader_charge_e": -0.62, "work_function_eV": 6.0, "largest_move_of_a_slab_atom_Å": 0.32, "the_last_copy_is_bonded": "Cl to 1 Si", "the_last_copy's_wavenumbers_cm-1": "71 104 342", "structure_Å": "Cl 0.72 10.21 2.19; Cl 11.85 0.79 1.34; Cl 0.89 3.62 1.29; Cl -0.22 6.73 2.25; Cl 8.74 0.79 2.27; Cl 2.28 0.80 2.29; Cl 5.47 7.22 2.23; Cl 10.09 4.28 2.25; Cl 8.57 9.36 2.23; Cl 4.67 3.57 2.21"}}, {"copies": 12, "per_nm²": 7.6, "each_further_copy_eV": {"rev-vdW-DF2": -1.48, "r²SCAN+rVV10": -1.65, "optB88-vdW": -1.49, "RPBE": -0.82, "range": "0.83 eV, 61% of their mean size (0.17 eV without RPBE)", "signs": "agree"}, "mean_of_all_copies_eV": {"rev-vdW-DF2": -1.93, "r²SCAN+rVV10": -2.13, "optB88-vdW": -1.97, "RPBE": -1.54}, "in_rev-vdW-DF2": {"copies_by_their_bonds": {"Cl to 1 Si": 8, "Cl to 2 Ir": 4}, "bonds_to_the_slab_Å": {"Cl–Ir": "2.45 to 2.46", "Cl–Si": "2.06 to 2.07"}, "to_the_nearest_other_copy_Å": "3.28 to 3.59", "mean_bader_charge_e": -0.57, "work_function_eV": 5.96, "largest_move_of_a_slab_atom_Å": 0.31, "the_last_copy_is_bonded": "Cl to 2 Ir", "the_last_copy's_wavenumbers_cm-1": "123 187 257", "structure_Å": "Cl 7.16 3.80 1.32; Cl -2.21 9.78 1.32; Cl 7.83 9.82 2.29; Cl 0.07 6.40 2.23; Cl 5.33 7.25 2.23; Cl 5.55 0.64 1.32; Cl 1.53 1.28 2.23; Cl 9.45 0.43 2.23; Cl 4.03 3.85 2.29; Cl 1.34 9.76 2.29; Cl -2.46 3.79 2.29; Cl 9.35 6.61 1.32"}}, {"copies": 14, "per_nm²": 8.9, "each_further_copy_eV": {"rev-vdW-DF2": -1.16, "r²SCAN+rVV10": -1.3, "optB88-vdW": -1.14, "RPBE": -0.39, "range": "0.91 eV, 91% of their mean size (0.16 eV without RPBE)", "signs": "agree"}, "mean_of_all_copies_eV": {"rev-vdW-DF2": -1.82, "r²SCAN+rVV10": -2.01, "optB88-vdW": -1.85, "RPBE": -1.38}, "in_rev-vdW-DF2": {"copies_by_their_bonds": {"Cl to 1 Si": 8, "Cl to 2 Ir": 6}, "bonds_to_the_slab_Å": {"Cl–Ir": "2.44 to 2.48", "Cl–Si": "2.06 to 2.07"}, "to_the_nearest_other_copy_Å": "3.15 to 3.54", "mean_bader_charge_e": -0.54, "work_function_eV": 5.97, "largest_move_of_a_slab_atom_Å": 0.38, "the_last_copy_is_bonded": "Cl to 2 Ir", "the_last_copy's_wavenumbers_cm-1": "128 190 263", "structure_Å": "Cl 9.36 6.58 1.29; Cl 10.65 3.75 2.26; Cl 9.23 0.62 2.26; Cl 2.48 6.77 1.33; Cl 1.16 9.83 2.34; Cl 4.66 9.56 1.26; Cl -2.19 9.80 1.33; Cl 1.50 1.28 2.23; Cl -0.50 6.56 2.31; Cl 7.91 9.78 2.28; Cl 5.85 6.80 2.35; Cl 4.11 3.66 2.36; Cl 5.53 0.66 1.31; Cl 7.16 3.76 1.27"}}, {"copies": 16, "per_nm²": 10.2, "each_further_copy_eV": {"rev-vdW-DF2": -1.28, "r²SCAN+rVV10": -1.33, "optB88-vdW": -1.35, "RPBE": -0.55, "range": "0.80 eV, 71% of their mean size (0.07 eV without RPBE)", "signs": "agree"}, "mean_of_all_copies_eV": {"rev-vdW-DF2": -1.75, "r²SCAN+rVV10": -1.93, "optB88-vdW": -1.79, "RPBE": -1.28}, "in_rev-vdW-DF2": {"copies_by_their_bonds": {"Cl to 1 Si": 8, "Cl to 2 Ir": 8}, "bonds_to_the_slab_Å": {"Cl–Ir": "2.45 to 2.48", "Cl–Si": "2.07"}, "to_the_nearest_other_copy_Å": "3.19", "mean_bader_charge_e": -0.51, "work_function_eV": 6.0, "largest_move_of_a_slab_atom_Å": 0.34, "the_last_copy_is_bonded": "Cl to 1 Si", "the_last_copy's_wavenumbers_cm-1": "123 142 336", "structure_Å": "Cl 1.17 9.85 2.37; Cl 0.89 3.66 1.33; Cl 4.69 9.63 1.33; Cl -2.64 3.87 2.37; Cl 3.30 12.68 2.38; Cl 7.99 9.70 2.38; Cl 7.19 3.84 1.33; Cl 5.57 0.68 1.33; Cl 2.05 0.89 2.38; Cl -0.50 6.71 2.38; Cl 5.85 6.86 2.38; Cl 6.30 12.80 1.33; Cl 2.50 6.83 1.33; Cl -2.18 9.82 1.33; Cl 9.38 6.65 1.33; Cl 4.18 3.73 2.37"}}, {"copies": 18, "per_nm²": 11.4, "mean_of_all_copies_eV": {"rev-vdW-DF2": -1.47, "r²SCAN+rVV10": -1.63, "optB88-vdW": -1.49, "RPBE": -0.96}, "in_rev-vdW-DF2": {"copies_by_their_bonds": {"Cl to 1 Si": 8, "Cl to 2 Ir": 5, "Cl to 1 Ir and 1 Si": 3, "Cl to 1 Ir": 1, "Cl to 2 Ir and 1 Si": 1}, "bonds_to_the_slab_Å": {"Cl–Ir": "2.32 to 2.62", "Cl–Si": "2.06 to 2.48"}, "to_the_nearest_other_copy_Å": "2.86 to 3.40", "mean_bader_charge_e": -0.53, "work_function_eV": 5.97, "largest_move_of_a_slab_atom_Å": 1.43, "the_last_copy_is_bonded": "Cl to 1 Si", "the_last_copy's_wavenumbers_cm-1": "123 142 330", "structure_Å": "Cl 4.63 9.41 1.26; Cl 7.08 3.85 1.15; Cl 2.50 6.76 1.17; Cl 9.25 6.54 1.30; Cl 8.06 9.62 2.31; Cl 2.96 4.30 2.91; Cl 4.59 2.20 1.38; Cl 1.47 9.12 2.59; Cl 10.15 3.76 2.32; Cl 11.53 0.47 1.24; Cl -0.37 6.23 2.39; Cl 8.74 0.70 2.34; Cl 0.43 11.61 1.32; Cl -1.84 8.94 1.74; Cl -0.10 3.19 1.58; Cl -2.69 11.66 0.94; Cl 1.43 1.17 2.93; Cl 5.83 6.67 2.31"}}, {"copies": 20, "per_nm²": 12.7, "mean_of_all_copies_eV": {"rev-vdW-DF2": -1.23, "r²SCAN+rVV10": -1.39, "optB88-vdW": -1.26, "RPBE": -0.71}, "in_rev-vdW-DF2": {"copies_by_their_bonds": {"Cl to 1 Si": 8, "Cl to 1 Ir and 1 Si": 7, "Cl to 2 Ir": 2, "Cl to 2 Ir and 1 Si": 2, "Cl to 1 Ir": 1}, "bonds_to_the_slab_Å": {"Cl–Ir": "2.34 to 2.68", "Cl–Si": "2.08 to 2.45"}, "to_the_nearest_other_copy_Å": "2.81 to 3.16", "mean_bader_charge_e": -0.58, "work_function_eV": 5.8, "largest_move_of_a_slab_atom_Å": 1.49, "the_last_copy_is_bonded": "Cl to 1 Ir and 1 Si", "the_last_copy's_wavenumbers_cm-1": "195 221 263", "structure_Å": "Cl 2.65 3.82 1.20; Cl 5.03 2.33 2.62; Cl 7.54 3.80 1.26; Cl 2.17 9.57 1.48; Cl -0.22 6.41 2.35; Cl 8.25 9.66 2.30; Cl 1.37 1.25 2.62; Cl 10.16 5.25 1.23; Cl 7.43 0.87 0.91; Cl -0.50 3.36 1.74; Cl 9.88 2.79 3.00; Cl 3.72 11.68 2.94; Cl 6.23 11.67 1.58; Cl -0.29 10.77 2.57; Cl -2.38 8.39 1.48; Cl -2.55 11.52 0.92; Cl 2.41 6.80 1.16; Cl 7.53 6.67 1.90; Cl 4.73 5.78 3.06; Cl 5.21 8.54 1.37"}}, {"copies": 21, "per_nm²": 13.3, "mean_of_all_copies_eV": {"rev-vdW-DF2": -1.14, "r²SCAN+rVV10": -1.29, "optB88-vdW": -1.16, "RPBE": -0.61}, "in_rev-vdW-DF2": {"copies_by_their_bonds": {"Cl to 1 Si": 8, "Cl to 1 Ir and 1 Si": 7, "Cl to 2 Ir and 1 Si": 4, "Cl to 1 Ir": 1, "Cl to 2 Ir": 1}, "bonds_to_the_slab_Å": {"Cl–Ir": "2.34 to 2.79", "Cl–Si": "2.07 to 2.44"}, "to_the_nearest_other_copy_Å": "2.85 to 3.10", "mean_bader_charge_e": -0.57, "work_function_eV": 5.83, "largest_move_of_a_slab_atom_Å": 1.48, "the_last_copy_is_bonded": "Cl to 1 Ir and 1 Si", "the_last_copy's_wavenumbers_cm-1": "186 251 292", "structure_Å": "Cl 5.42 7.33 2.85; Cl 0.76 10.02 2.23; Cl 6.32 10.05 1.04; Cl 1.23 6.91 1.27; Cl 9.62 0.11 2.57; Cl 3.60 4.71 1.66; Cl 7.15 0.75 0.97; Cl 6.56 5.65 0.85; Cl 8.43 7.93 1.29; Cl 12.66 0.71 2.21; Cl -1.66 8.11 1.73; Cl -0.71 5.41 2.92; Cl -4.10 10.22 3.09; Cl -1.81 11.38 1.12; Cl 0.96 3.54 1.17; Cl 11.14 3.03 1.40; Cl 5.54 2.66 2.53; Cl 9.36 5.51 3.09; Cl 8.25 3.38 1.35; Cl 2.46 1.60 2.78; Cl 3.49 8.98 1.51"}}], "denser_layers": "With 22 copies PET-MAD's relaxations left no such layer: one of the slab's atoms left its site (16 starts); a copy rose out of contact with the slab (11 starts); two copies came within bonding distance (5 starts). DFT didn't try that count. So the last row is where the search ended, and a real layer may saturate before or after it.", "whether_the_methods_agree_on_further_copies": {"margin_eV": 0.05, "on_each_member's_sign": {"agree": 7, "disagree": 0}, "on_each_pair's_order": {"agree": 19, "disagree": 0, "too_close_to_tell": 2}}, "doubts": ["Some of these results are doubtful; see the notes after them."], "notes_on_the_results": {"doubts": ["With 18, 20, 21 in the cell, atoms of the slab move by up to 1.5 Å, which the listed structures don't show. So those energies include a lifting of atoms or a rebuilding of the face, which wasn't searched for itself. They can lie several eV a cell above the lowest, so no further copy's energy is listed between such a row and the next."]}, "run_times": ["a search for a fragment's layers with the learned potential PET-MAD (120 atoms): 4,595 s on 16 vCPUs (AMD EPYC).", "anneals by molecular dynamics, and relaxations with a learned potential, and not DFT, 10 runs (97 to 117 atoms): 99 to 114 s each on one shared H100.", "relaxations with a learned potential, and not DFT, 10 runs (97 to 117 atoms): 1 to 2 s each on one shared H100.", "rev-vdW-DF2 relaxation of a slab in our DFT code, 32 runs (96 to 117 atoms): 55 to 399 s each on 16 vCPUs (AMD EPYC, Intel Xeon).", "rev-vdW-DF2 single point on a slab in our DFT code, with a search for lower electronic states, 12 runs (96 to 117 atoms): 24 to 734 s each on 16 vCPUs (AMD EPYC, Intel Xeon).", "r²SCAN+rVV10 single point on a slab in our DFT code, with a search for lower electronic states, 11 runs (96 to 117 atoms): 114 to 443 s each on 16 vCPUs (AMD EPYC, Intel Xeon).", "optB88-vdW single point on a slab in our DFT code, with a search for lower electronic states, 11 runs (96 to 117 atoms): 24 to 64 s each on 16 vCPUs (AMD EPYC).", "RPBE single point on a slab in our DFT code, with a search for lower electronic states, 11 runs (96 to 117 atoms): 22 to 90 s each on 16 vCPUs (AMD EPYC, Intel Xeon).", "rev-vdW-DF2 force constants of an adsorbate by finite differences in our DFT code, 10 runs (97 to 117 atoms): 102 to 297 s each on 16 vCPUs (AMD EPYC, Intel Xeon)."]}